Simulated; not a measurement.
{"series": "Metals through monolayer 1H-WSe₂ with two neighbouring empty Se columns", "what_changes": "the metal", "about": "These values are gathered from the members' own records, and the series may have further members that aren't given here. A pair of members is compared in the methods that have both. The methods disagree on it if two put it in opposite orders, each by more than any stated margin, and it's otherwise too close to tell if one is within that margin. Signs are counted likewise. A percentage is null where the mean size is within the margin. Agreement between methods doesn't show that they're right.", "quantities": [{"quantity": "the barrier for one neutral atom to pass through, from where it lands on the upper face (0 where it falls into the opening; a low one can hide a deep trap, as it leaves out the energy to get away), in eV", "methods_and_checks": ["Plane-wave PAW DFT in our DFT code, on a neutral, free-standing sheet. r²SCAN+rVV10 (in TaS₂ and NbS₂, rev-vdW-DF2) relaxed the minima and paths, which the learned potential PET-MAD-S 1.6 proposed, and the other functionals are single points at its structures. The barriers are unchecked, as we found no measured one for a metal's passage through a known opening. Against related measurements, mostly on supported sheets or bulk crystals, r²SCAN+rVV10 missed two of our marks. Taking a top under the free atom's energy plus 0.3 eV as passable, it gave 4 of 5 reported outcomes (3 of them inferred with DFT's help), but not the only one that was blocked, Au at bilayer silica. For K on graphene it gave a binding 46% (0.46 eV) stronger, and a height just over 7% lower, than those on graphite, against marks of 25% and 7%. It met our marks on 6 bond lengths in graphene's holes (1.2% off on average; 4 are EXAFS fits of N-doped carbon powders) and on adatoms' sites and magnetism (5 of 6 right, but not Co's site). The search can miss a lower path or minimum. A second one, with other random starts and twice the effort, moved 5 of 58 random cases' barriers by over 0.1 eV: one down by 0.4 eV (53%), and four up by 8 to 14%. Another learned potential led DFT to a barrier over 0.1 eV lower in 2 of 27 (by 4 to 5%), and to such a deeper minimum in 1 of 28 (by 7% of its binding). Cells about twice as large moved 10 barriers by 0.05 eV on average (1.5% of their mean, but 45% of the smallest), and their binding energies by up to 7%, though the cases that depend most on the k-mesh weren't among them. In 4 cases VASP, on the same structures, differed by up to 0.02 eV in the barrier (at most 8%) and up to 0.13 eV in the binding energy (29% of that one)."], "members": [{"member": "Li", "note": "In r²SCAN+rVV10 the cell's moment is 1 μB at the upper landing and 3 at the top, so the barrier assumes that the spin changes freely on the way.", "r²SCAN+rVV10": 1.28, "HSE06+rVV10": 1.26, "rev-vdW-DF2": 1.23, "RPBE": 1.31}, {"member": "Na", "note": "In r²SCAN+rVV10 the opening holds the atom 1.5 eV more tightly than the perfect sheet does, so getting away costs more than passing.", "r²SCAN+rVV10": 1.31, "HSE06+rVV10": 1.11, "rev-vdW-DF2": 1.58, "RPBE": 1.74}, {"member": "Mg", "note": "From above the atom can stop at a height of 2.0 Å, but a way that never rises more than 0.1 eV above that leads on to a minimum that is 0.23 eV lower, in r²SCAN+rVV10 on the coarser k-mesh. So that minimum is taken as the landing.", "r²SCAN+rVV10": 1.82, "HSE06+rVV10": 1.98, "rev-vdW-DF2": 1.74, "RPBE": 1.73}, {"member": "Al", "note": "From above the atom can stop at a height of 1.9 Å, but a way that never rises more than 0.1 eV above that leads on to a minimum that is 0.14 eV lower, in r²SCAN+rVV10 on the coarser k-mesh. So that minimum is taken as the landing. In r²SCAN+rVV10 the opening holds the atom 2.3 eV more tightly than the perfect sheet does, so getting away costs more than passing.", "r²SCAN+rVV10": 0.66, "HSE06+rVV10": 0.69, "rev-vdW-DF2": 0.67, "RPBE": 0.69}, {"member": "K", "r²SCAN+rVV10": 2.15, "HSE06+rVV10": 1.92, "rev-vdW-DF2": 2.38, "RPBE": 2.82}, {"member": "Ca", "note": "The highest hop stays outside the sheet, on one face, so the crossing itself is easier than the barrier. In r²SCAN+rVV10 the cell's moment is 0 μB at the upper landing and 2 at the top, so the barrier assumes that the spin changes freely on the way. In r²SCAN+rVV10 the opening holds the atom 3.0 eV more tightly than the perfect sheet does, so getting away costs more than passing. One end of the highest band was in another electronic state than its minimum, and 0.19 eV from it.", "r²SCAN+rVV10": 1.86, "HSE06+rVV10": 1.87, "rev-vdW-DF2": 2.12, "RPBE": 2.01}, {"member": "Sc", "note": "In r²SCAN+rVV10 the opening holds the atom 3.8 eV more tightly than the perfect sheet does, so getting away costs more than passing.", "r²SCAN+rVV10": 1.02, "HSE06+rVV10": 0.99, "rev-vdW-DF2": 1.13, "RPBE": 1.27}, {"member": "Ti", "note": "In r²SCAN+rVV10 the cell's moment is 2 μB at the upper landing and 0 at the top, so the barrier assumes that the spin changes freely on the way. In r²SCAN+rVV10 the opening holds the atom 3.5 eV more tightly than the perfect sheet does, so getting away costs more than passing.", "r²SCAN+rVV10": 1.25, "HSE06+rVV10": 1.22, "rev-vdW-DF2": 1.12, "RPBE": 1.26}, {"member": "V", "note": "In r²SCAN+rVV10 the opening holds the atom 2.7 eV more tightly than the perfect sheet does, so getting away costs more than passing.", "r²SCAN+rVV10": 1.08, "HSE06+rVV10": 1.19, "rev-vdW-DF2": 1.02, "RPBE": 1.14}, {"member": "Cr", "note": "In r²SCAN+rVV10 the cell's moment is 4 μB at the upper landing and 2 at the top, so the barrier assumes that the spin changes freely on the way. In r²SCAN+rVV10 the opening holds the atom 2.0 eV more tightly than the perfect sheet does, so getting away costs more than passing.", "r²SCAN+rVV10": 1.29, "HSE06+rVV10": 1.9, "rev-vdW-DF2": 0.66, "RPBE": 1.04}, {"member": "Mn", "note": "In r²SCAN+rVV10 the cell's moment is 3 μB at the upper landing and 1 at the top, so the barrier assumes that the spin changes freely on the way. In r²SCAN+rVV10 the opening holds the atom 2.7 eV more tightly than the perfect sheet does, so getting away costs more than passing.", "r²SCAN+rVV10": 1.31, "HSE06+rVV10": 1.55, "rev-vdW-DF2": 1.02, "RPBE": 1.34}, {"member": "Fe", "note": "In r²SCAN+rVV10 the cell's moment is 4 μB at the upper landing and 2 at the top, so the barrier assumes that the spin changes freely on the way. In r²SCAN+rVV10 the opening holds the atom 2.9 eV more tightly than the perfect sheet does, so getting away costs more than passing.", "r²SCAN+rVV10": 1.15, "HSE06+rVV10": 1.62, "rev-vdW-DF2": 0.66, "RPBE": 0.99}, {"member": "Co", "note": "In r²SCAN+rVV10 the cell's moment is 3 μB at the upper landing and 1 at the top, so the barrier assumes that the spin changes freely on the way. In r²SCAN+rVV10 the opening holds the atom 2.4 eV more tightly than the perfect sheet does, so getting away costs more than passing.", "r²SCAN+rVV10": 0.82, "HSE06+rVV10": 1.26, "rev-vdW-DF2": 0.51, "RPBE": 0.76}, {"member": "Ni", "note": "A trap lies on the path, out of which the atom has to climb about 1.1 eV in r²SCAN+rVV10, more than the barrier from above. In r²SCAN+rVV10 the cell's moment is 0 μB at the upper landing and 2 at the top, so the barrier assumes that the spin changes freely on the way. In r²SCAN+rVV10 the opening holds the atom 1.8 eV more tightly than the perfect sheet does, so getting away costs more than passing.", "r²SCAN+rVV10": 0.87, "HSE06+rVV10": 1.14, "rev-vdW-DF2": 1.05, "RPBE": 1.3}, {"member": "Cu", "note": "In r²SCAN+rVV10 the opening holds the atom 2.1 eV more tightly than the perfect sheet does, so getting away costs more than passing.", "r²SCAN+rVV10": 1.21, "HSE06+rVV10": 1.24, "rev-vdW-DF2": 1.36, "RPBE": 1.56}, {"member": "Zn", "r²SCAN+rVV10": 1.06, "HSE06+rVV10": 1.0, "rev-vdW-DF2": 1.13, "RPBE": 1.27}, {"member": "Ga", "note": "In r²SCAN+rVV10 the opening holds the atom 1.8 eV more tightly than the perfect sheet does, so getting away costs more than passing.", "r²SCAN+rVV10": 0.55, "HSE06+rVV10": 0.5, "rev-vdW-DF2": 0.98, "RPBE": 1.27}, {"member": "Nb", "note": "In r²SCAN+rVV10 the opening holds the atom 4.4 eV more tightly than the perfect sheet does, so getting away costs more than passing.", "r²SCAN+rVV10": 1.34, "HSE06+rVV10": 1.35, "rev-vdW-DF2": 1.27, "RPBE": 1.41}, {"member": "Mo", "note": "In r²SCAN+rVV10 the opening holds the atom 3.9 eV more tightly than the perfect sheet does, so getting away costs more than passing.", "r²SCAN+rVV10": 1.22, "HSE06+rVV10": 1.18, "rev-vdW-DF2": 1.17, "RPBE": 1.32}, {"member": "Ru", "note": "In r²SCAN+rVV10 the cell's moment is 2 μB at the upper landing and 0 at the top, so the barrier assumes that the spin changes freely on the way. In r²SCAN+rVV10 the opening holds the atom 3.0 eV more tightly than the perfect sheet does, so getting away costs more than passing.", "r²SCAN+rVV10": 0.28, "HSE06+rVV10": 0.29, "rev-vdW-DF2": 0.09, "RPBE": 0.37}, {"member": "Pd", "note": "In r²SCAN+rVV10 the opening holds the atom 2.2 eV more tightly than the perfect sheet does, so getting away costs more than passing.", "r²SCAN+rVV10": 1.4, "HSE06+rVV10": 1.4, "rev-vdW-DF2": 1.54, "RPBE": 1.84}, {"member": "Ag", "r²SCAN+rVV10": 2.0, "HSE06+rVV10": 1.89, "rev-vdW-DF2": 2.1, "RPBE": 2.47}, {"member": "Cd", "r²SCAN+rVV10": 1.15, "HSE06+rVV10": 1.45, "rev-vdW-DF2": 0.73, "RPBE": 0.46}, {"member": "In", "note": "The highest hop stays outside the sheet, on one face, so the crossing itself is easier than the barrier. In r²SCAN+rVV10 the opening holds the atom 1.6 eV more tightly than the perfect sheet does, so getting away costs more than passing.", "r²SCAN+rVV10": 0.99, "HSE06+rVV10": 1.01, "rev-vdW-DF2": 1.23, "RPBE": 1.02}, {"member": "Sn", "note": "In r²SCAN+rVV10 the opening holds the atom 2.7 eV more tightly than the perfect sheet does, so getting away costs more than passing.", "r²SCAN+rVV10": 1.61, "HSE06+rVV10": 1.33, "rev-vdW-DF2": 1.62, "RPBE": 1.87}, {"member": "Sb", "note": "In r²SCAN+rVV10 the opening holds the atom 3.0 eV more tightly than the perfect sheet does, so getting away costs more than passing.", "r²SCAN+rVV10": 1.61, "HSE06+rVV10": 1.25, "rev-vdW-DF2": 1.85, "RPBE": 2.11}, {"member": "Cs", "r²SCAN+rVV10": 3.4, "HSE06+rVV10": 2.88, "rev-vdW-DF2": 3.59, "RPBE": 4.22}, {"member": "Hf", "note": "In r²SCAN+rVV10 the opening holds the atom 4.8 eV more tightly than the perfect sheet does, so getting away costs more than passing.", "r²SCAN+rVV10": 1.41, "HSE06+rVV10": 1.33, "rev-vdW-DF2": 1.63, "RPBE": 1.79}, {"member": "Ta", "note": "In r²SCAN+rVV10 the opening holds the atom 5.2 eV more tightly than the perfect sheet does, so getting away costs more than passing.", "r²SCAN+rVV10": 1.29, "HSE06+rVV10": 1.3, "rev-vdW-DF2": 1.27, "RPBE": 1.38}, {"member": "W", "note": "In r²SCAN+rVV10 the opening holds the atom 5.0 eV more tightly than the perfect sheet does, so getting away costs more than passing.", "r²SCAN+rVV10": 1.13, "HSE06+rVV10": 1.07, "rev-vdW-DF2": 1.11, "RPBE": 1.25}, {"member": "Re", "r²SCAN+rVV10": 0.64, "HSE06+rVV10": 0.6, "rev-vdW-DF2": 0.62, "RPBE": 0.74}, {"member": "Ir", "note": "In r²SCAN+rVV10 the cell's moment is 3 μB at the upper landing and 1 at the top, so the barrier assumes that the spin changes freely on the way. In r²SCAN+rVV10 the opening holds the atom 4.1 eV more tightly than the perfect sheet does, so getting away costs more than passing. The top is a crossing of two electronic states, and not a smooth saddle. Other functionals would put that crossing elsewhere, so their single points there are probably too low.", "r²SCAN+rVV10": 0.12, "HSE06+rVV10": 0.11, "rev-vdW-DF2": 0.05, "RPBE": 0.13}, {"member": "Pt", "note": "In r²SCAN+rVV10 the opening holds the atom 3.1 eV more tightly than the perfect sheet does, so getting away costs more than passing.", "r²SCAN+rVV10": 0.66, "HSE06+rVV10": 0.84, "rev-vdW-DF2": 0.81, "RPBE": 1.15}, {"member": "Au", "note": "In r²SCAN+rVV10 the opening holds the atom 2.5 eV more tightly than the perfect sheet does, so getting away costs more than passing.", "r²SCAN+rVV10": 1.11, "HSE06+rVV10": 1.0, "rev-vdW-DF2": 1.29, "RPBE": 1.61}, {"member": "Pb", "note": "In r²SCAN+rVV10 the opening holds the atom 2.6 eV more tightly than the perfect sheet does, so getting away costs more than passing.", "r²SCAN+rVV10": 2.27, "HSE06+rVV10": 1.87, "rev-vdW-DF2": 2.28, "RPBE": 2.65}, {"member": "Bi", "note": "In r²SCAN+rVV10 the opening holds the atom 2.5 eV more tightly than the perfect sheet does, so getting away costs more than passing.", "r²SCAN+rVV10": 2.25, "HSE06+rVV10": 1.9, "rev-vdW-DF2": 2.43, "RPBE": 2.7}], "agreement": {"margin": 0.1, "all methods": {"on_each_member's_sign": {"agree": 34, "disagree": 0, "too_close_to_tell": 2}, "on_each_pair's_order": {"agree": 368, "disagree": 122, "too_close_to_tell": 140}}, "HSE06+rVV10 against r²SCAN+rVV10": {"on_each_member's_sign": {"agree": 36, "disagree": 0}, "on_each_pair's_order": {"agree": 453, "disagree": 32, "too_close_to_tell": 145}, "mean_difference": -0.00222, "mean_absolute_difference_as_percent_of_the_mean_size": 12.6, "mean_absolute_difference_in_changes_between_members_as_percent_of_their_mean_size": 39.4}, "rev-vdW-DF2 against r²SCAN+rVV10": {"on_each_member's_sign": {"agree": 34, "disagree": 0, "too_close_to_tell": 2}, "on_each_pair's_order": {"agree": 473, "disagree": 33, "too_close_to_tell": 124}, "mean_difference": 0.0131, "mean_absolute_difference_as_percent_of_the_mean_size": 13.5, "mean_absolute_difference_in_changes_between_members_as_percent_of_their_mean_size": 38.2}, "RPBE against r²SCAN+rVV10": {"on_each_member's_sign": {"agree": 36, "disagree": 0}, "on_each_pair's_order": {"agree": 468, "disagree": 39, "too_close_to_tell": 123}, "mean_difference": 0.206, "mean_absolute_difference_as_percent_of_the_mean_size": 21.3, "mean_absolute_difference_in_changes_between_members_as_percent_of_their_mean_size": 50.0}}}, {"quantity": "the atom's binding energy in the deepest minimum that was found at the opening with the sheet's atoms in their places, from the free atom (positive where it binds), in eV", "methods_and_checks": ["Plane-wave PAW DFT in our DFT code, on a neutral, free-standing sheet. r²SCAN+rVV10 (in TaS₂ and NbS₂, rev-vdW-DF2) relaxed the minima and paths, which the learned potential PET-MAD-S 1.6 proposed, and the other functionals are single points at its structures. The barriers are unchecked, as we found no measured one for a metal's passage through a known opening. Against related measurements, mostly on supported sheets or bulk crystals, r²SCAN+rVV10 missed two of our marks. Taking a top under the free atom's energy plus 0.3 eV as passable, it gave 4 of 5 reported outcomes (3 of them inferred with DFT's help), but not the only one that was blocked, Au at bilayer silica. For K on graphene it gave a binding 46% (0.46 eV) stronger, and a height just over 7% lower, than those on graphite, against marks of 25% and 7%. It met our marks on 6 bond lengths in graphene's holes (1.2% off on average; 4 are EXAFS fits of N-doped carbon powders) and on adatoms' sites and magnetism (5 of 6 right, but not Co's site). The search can miss a lower path or minimum. A second one, with other random starts and twice the effort, moved 5 of 58 random cases' barriers by over 0.1 eV: one down by 0.4 eV (53%), and four up by 8 to 14%. Another learned potential led DFT to a barrier over 0.1 eV lower in 2 of 27 (by 4 to 5%), and to such a deeper minimum in 1 of 28 (by 7% of its binding). Cells about twice as large moved 10 barriers by 0.05 eV on average (1.5% of their mean, but 45% of the smallest), and their binding energies by up to 7%, though the cases that depend most on the k-mesh weren't among them. In 4 cases VASP, on the same structures, differed by up to 0.02 eV in the barrier (at most 8%) and up to 0.13 eV in the binding energy (29% of that one)."], "members": [{"member": "Li", "note": "In its deepest minimum the guest has opened a bond of the sheet, and pushed one Se 1.5 Å from its site. That minimum still counts, as each atom keeps at least half of its bonds.", "r²SCAN+rVV10": 2.62, "HSE06+rVV10": 2.77, "rev-vdW-DF2": 2.12, "RPBE": 1.95}, {"member": "Na", "r²SCAN+rVV10": 2.33, "HSE06+rVV10": 2.4, "rev-vdW-DF2": 1.99, "RPBE": 1.72}, {"member": "Mg", "r²SCAN+rVV10": 2.24, "HSE06+rVV10": 2.33, "rev-vdW-DF2": 1.62, "RPBE": 1.24}, {"member": "Al", "r²SCAN+rVV10": 3.28, "HSE06+rVV10": 3.58, "rev-vdW-DF2": 2.82, "RPBE": 2.26}, {"member": "K", "r²SCAN+rVV10": 2.75, "HSE06+rVV10": 2.79, "rev-vdW-DF2": 2.36, "RPBE": 1.96}, {"member": "Ca", "note": "One end of the highest band was in another electronic state than its minimum, and 0.19 eV from it.", "r²SCAN+rVV10": 3.92, "HSE06+rVV10": 3.84, "rev-vdW-DF2": 3.33, "RPBE": 2.74}, {"member": "Sc", "note": "In its deepest minimum the guest has opened a bond of the sheet, and pushed one Se 1.6 Å from its site. That minimum still counts, as each atom keeps at least half of its bonds.", "r²SCAN+rVV10": 5.39, "HSE06+rVV10": 5.19, "rev-vdW-DF2": 4.98, "RPBE": 4.22}, {"member": "Ti", "r²SCAN+rVV10": 5.04, "HSE06+rVV10": 5.02, "rev-vdW-DF2": 5.21, "RPBE": 4.45}, {"member": "V", "r²SCAN+rVV10": 4.28, "HSE06+rVV10": 3.89, "rev-vdW-DF2": 4.71, "RPBE": 3.86}, {"member": "Cr", "r²SCAN+rVV10": 2.87, "HSE06+rVV10": 2.92, "rev-vdW-DF2": 2.84, "RPBE": 2.22}, {"member": "Mn", "r²SCAN+rVV10": 3.24, "HSE06+rVV10": 3.08, "rev-vdW-DF2": 2.91, "RPBE": 2.35}, {"member": "Fe", "r²SCAN+rVV10": 4.22, "HSE06+rVV10": 3.71, "rev-vdW-DF2": 4.09, "RPBE": 3.34}, {"member": "Co", "r²SCAN+rVV10": 4.07, "HSE06+rVV10": 3.45, "rev-vdW-DF2": 4.09, "RPBE": 3.23}, {"member": "Ni", "r²SCAN+rVV10": 4.37, "HSE06+rVV10": 3.47, "rev-vdW-DF2": 4.32, "RPBE": 3.43}, {"member": "Cu", "r²SCAN+rVV10": 3.45, "HSE06+rVV10": 3.18, "rev-vdW-DF2": 2.96, "RPBE": 2.32}, {"member": "Zn", "r²SCAN+rVV10": 1.38, "HSE06+rVV10": 1.52, "rev-vdW-DF2": 0.75, "RPBE": 0.15}, {"member": "Ga", "r²SCAN+rVV10": 2.7, "HSE06+rVV10": 2.99, "rev-vdW-DF2": 2.21, "RPBE": 1.46}, {"member": "Nb", "r²SCAN+rVV10": 6.13, "HSE06+rVV10": 6.41, "rev-vdW-DF2": 6.46, "RPBE": 5.36}, {"member": "Mo", "r²SCAN+rVV10": 4.64, "HSE06+rVV10": 4.75, "rev-vdW-DF2": 5.31, "RPBE": 4.06}, {"member": "Ru", "r²SCAN+rVV10": 5.22, "HSE06+rVV10": 4.98, "rev-vdW-DF2": 5.44, "RPBE": 4.28}, {"member": "Pd", "r²SCAN+rVV10": 4.44, "HSE06+rVV10": 4.06, "rev-vdW-DF2": 4.06, "RPBE": 3.15}, {"member": "Ag", "r²SCAN+rVV10": 2.68, "HSE06+rVV10": 2.71, "rev-vdW-DF2": 2.26, "RPBE": 1.48}, {"member": "Cd", "r²SCAN+rVV10": 0.98, "HSE06+rVV10": 1.18, "rev-vdW-DF2": 0.34, "RPBE": -0.37}, {"member": "In", "r²SCAN+rVV10": 2.56, "HSE06+rVV10": 2.77, "rev-vdW-DF2": 2.36, "RPBE": 1.7}, {"member": "Sn", "r²SCAN+rVV10": 3.68, "HSE06+rVV10": 3.97, "rev-vdW-DF2": 3.44, "RPBE": 2.61}, {"member": "Sb", "r²SCAN+rVV10": 3.23, "HSE06+rVV10": 3.69, "rev-vdW-DF2": 3.26, "RPBE": 2.29}, {"member": "Cs", "r²SCAN+rVV10": 3.0, "HSE06+rVV10": 3.07, "rev-vdW-DF2": 2.59, "RPBE": 2.06}, {"member": "Hf", "note": "In its deepest minimum the guest has taken the site of one W, which it has pushed 2.0 Å away. That minimum still counts, as that atom keeps at least half of its bonds.", "r²SCAN+rVV10": 6.58, "HSE06+rVV10": 6.87, "rev-vdW-DF2": 6.03, "RPBE": 5.15}, {"member": "Ta", "r²SCAN+rVV10": 7.2, "HSE06+rVV10": 7.41, "rev-vdW-DF2": 7.03, "RPBE": 6.04}, {"member": "W", "r²SCAN+rVV10": 6.23, "HSE06+rVV10": 6.41, "rev-vdW-DF2": 6.66, "RPBE": 5.38}, {"member": "Re", "note": "In its deepest minimum the guest has taken the site of one W, which it has pushed 1.8 Å away. That minimum still counts, as that atom keeps at least half of its bonds.", "r²SCAN+rVV10": 5.87, "HSE06+rVV10": 5.71, "rev-vdW-DF2": 5.93, "RPBE": 4.74}, {"member": "Ir", "note": "The top is a crossing of two electronic states, and not a smooth saddle. Other functionals would put that crossing elsewhere, so their single points there are probably too low.", "r²SCAN+rVV10": 6.62, "HSE06+rVV10": 6.52, "rev-vdW-DF2": 6.57, "RPBE": 5.16}, {"member": "Pt", "r²SCAN+rVV10": 5.78, "HSE06+rVV10": 5.65, "rev-vdW-DF2": 5.64, "RPBE": 4.55}, {"member": "Au", "r²SCAN+rVV10": 3.41, "HSE06+rVV10": 3.41, "rev-vdW-DF2": 2.99, "RPBE": 2.02}, {"member": "Pb", "r²SCAN+rVV10": 3.49, "HSE06+rVV10": 3.81, "rev-vdW-DF2": 3.28, "RPBE": 2.4}, {"member": "Bi", "r²SCAN+rVV10": 2.8, "HSE06+rVV10": 3.34, "rev-vdW-DF2": 2.93, "RPBE": 1.91}], "agreement": {"margin": 0.1, "all methods": {"on_each_member's_sign": {"agree": 35, "disagree": 1}, "on_each_pair's_order": {"agree": 533, "disagree": 47, "too_close_to_tell": 50}}, "HSE06+rVV10 against r²SCAN+rVV10": {"on_each_member's_sign": {"agree": 36, "disagree": 0}, "on_each_pair's_order": {"agree": 567, "disagree": 21, "too_close_to_tell": 42}, "mean_difference": 0.00444, "mean_absolute_difference_as_percent_of_the_mean_size": 5.9, "mean_absolute_difference_in_changes_between_members_as_percent_of_their_mean_size": 19.3}, "rev-vdW-DF2 against r²SCAN+rVV10": {"on_each_member's_sign": {"agree": 36, "disagree": 0}, "on_each_pair's_order": {"agree": 577, "disagree": 13, "too_close_to_tell": 40}, "mean_difference": -0.189, "mean_absolute_difference_as_percent_of_the_mean_size": 8.3, "mean_absolute_difference_in_changes_between_members_as_percent_of_their_mean_size": 21.7}, "RPBE against r²SCAN+rVV10": {"on_each_member's_sign": {"agree": 35, "disagree": 1}, "on_each_pair's_order": {"agree": 573, "disagree": 17, "too_close_to_tell": 40}, "mean_difference": -0.995, "mean_absolute_difference_as_percent_of_the_mean_size": 25.1, "mean_absolute_difference_in_changes_between_members_as_percent_of_their_mean_size": 17.1}}}]}